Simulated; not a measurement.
{"formula": "TaNbW2", "space_group": "P4/mmm", "property": "Bader charges", "method": {"name": "r²SCAN, with Bader's analysis of the density", "program": "our DFT code", "known_error": "In our tests on over 100 crystals, our DFT code's and VASP's mean charges of an element differed by 0.01 e in the median, and by about 0.3 e at most, in perchlorates, where our DFT code's match a calculation with all the electrons."}, "notes": ["A Bader charge is not an oxidation state: in a salt it's usually smaller, and in an alloy it also counts how the atoms share the space.", "Our own script averages the atoms' charges, and gives any maximum of the density on a bond between two like atoms of a non-metal or metalloid to those atoms.", "Electrons between the atoms, as in an electride, count as an atom's unless the density has a maximum there.", "The values leave out spin–orbit coupling."], "structure": {"cell": {"a": 3.225, "c": 6.458}, "sites": [["Ta", "1a", 0, 0, 0], ["Nb", "1b", 0, 0, 0.5], ["W", "2h", 0.5, 0.5, 0.2504]], "relaxed_in": "r²SCAN", "starting_structure": "a calculated one from the Alexandria database"}, "values": {"mean_charges_e": {"Ta": 0.68, "Nb": 0.69, "W": -0.69}, "mean_basin_volumes_Å3": {"Ta": 14.8, "Nb": 14.2, "W": 19.1}}, "ground_state": {"method": "r²SCAN", "program": "our DFT code", "energy_above_hull_meV_per_atom": 23, "magnetic_order": "none"}, "run_times": {"this_property": ["Our DFT code, r²SCAN single point with Bader charges (4 atoms, 3,150 k-points): 20 s on 4 vCPUs (Intel Xeon)."]}}